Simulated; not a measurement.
{"material": "amorphous La₄₀Ta₃₆Nb₂₄ oxide", "family": "optical oxide films and glasses", "design": {"base": "Ta", "second": "Nb", "second_percent": 24, "third": "La", "third_percent": 40, "fourth": null, "fourth_percent": 0}, "nominal_atomic_percent": {"La": 12.9, "Nb": 7.74, "O": 67.74, "Ta": 11.61}, "method": "One cell of this glass, which learned potentials quenched from the melt and DFT then relaxed. One cell's values scatter about the glass's. Springs kept the hot anions from pairing. So fast a quench leaves more disorder than a real glass has, and the composition may really crystallise or unmix. VASP then calculated the cells in r²SCAN+rVV10 at one k-point, without spin. A cell counts as relaxed if no force is over 0.15 eV/Å. A learned potential proposes how the ions follow a strain or a field, and directions in which it slides are pinned. That can leave one cell's modulus a fifth too high. The moduli are Voigt's averages, an upper bound. Neighbours are counted within 1.32 times the cation's usual distance to its three nearest anions, and their means are over the cations. The mean bond length averages each kind of bond's median. The formation energy is from the elements' crystals and molecules, whose runs had their own cutoff and k-meshes, with no correction. The electrons' responses are plain r²SCAN's. The spectrum is of independent electrons on a finer mesh, with the empty bands raised by HSE06's shift. Tauc's line is fitted where α is 30,000 to 200,000 per cm, and no gap is given where it ends well below the cells' lowest transitions. The index is at 633 nm, from ε∞ in a finite field, with that spectrum's dispersion.", "check_against_measurements": {"summary": "Against measurements on dense films and bulk glasses of oxides and oxynitrides, this method's mean error, and its root-mean-square error in a change, were: density 1% low and 5% (45 cases); Young's modulus 18% low and 21% (29 cases); index 1% high and 3% (34 cases); dielectric constant κ 3% low and 37% (76 cases); Tauc gap 13% low and 23% (31 cases, and 1 with no value). Over amorphous materials of all sorts, they were 1% high and 2% for 50 bond lengths, and 1% high and 13% for 53 coordination numbers. No formation energy or thermal conductivity was compared.", "properties": {"density": {"bar": "met", "least_change_taken_as_resolved": "12%"}, "Young's modulus": {"bar": "missed, with an error in a change of 21% (23% among films), against a bar of 11% and 64% for predicting no change", "least_change_taken_as_resolved": "26%"}, "refractive index": {"bar": "missed, with an error in a change of 4.1% among films, against a bar of 3.5% and 19% for predicting no change", "least_change_taken_as_resolved": "7%"}, "dielectric constant κ": {"bar": "missed, with an error in a change of 37% (45% among films), against a bar of 15% and 90% for predicting no change", "least_change_taken_as_resolved": "57%"}, "Tauc gap": {"bar": "missed, with an error in a change of 23%, against a bar of 9% and 39% for predicting no change", "least_change_taken_as_resolved": "26%"}, "mean bond length": {"bar": "missed, with an error in a change of 2.7% among films, against a bar of 2% and 22% for predicting no change", "least_change_taken_as_resolved": "4%"}, "mean coordination number": {"bar": "missed, with an error in a change of 13% (15% among films), against a bar of 10% and 69% for predicting no change", "least_change_taken_as_resolved": "17%"}}}, "known_limit": "In the comparison with measurements, five of nine films with much La or Zr had a calculated κ of 1.6 to 1.8 times the measured one, though two of LaLuO₃ had a third too little. So a rise in κ that comes from adding either may not be real.", "atoms_in_the_cell": {"La": 13, "Nb": 7, "O": 67, "Ta": 12}, "density_g_per_cm3": 6.709, "youngs_modulus_gpa": 76.269, "mean_coordination": 6.406, "mean_bond_length_angstrom": 2.246, "formation_energy_ev_per_atom": -3.332, "bulk_modulus_gpa": 70.932, "shear_modulus_gpa": 28.873, "failures": [], "structure_from_the_learned_potential": {"cubic_cell_side_angstrom": 11.275, "positions_angstrom": {"La": [[5.61, 6.289, 5.943], [1.032, 1.267, 11.072], [3.89, 4.194, 8.841], [2.525, 7.638, 7.57], [1.954, 10.041, 2.734], [9.151, 6.55, 7.946], [6.963, 2.127, 3.008], [9.08, 2.442, 6.426], [5.835, 7.419, 9.717], [1.548, 0.464, 6.832], [7.447, 9.871, 7.114], [2.607, 2.62, 3.29], [9.666, 7.112, 0.889]], "Nb": [[10.024, 3.712, 2.018], [3.075, 6.572, 3.393], [4.416, 0.717, 0.747], [0.807, 5.159, 10.466], [5.241, 8.382, 1.677], [0.791, 4.304, 6.611], [10.429, 0.002, 4.554]], "O": [[0.703, 9.482, 7.231], [9.985, 9.2, 10.826], [2.503, 5.999, 10.187], [8.844, 2.578, 1.325], [4.777, 1.77, 2.215], [2.142, 5.072, 7.629], [7.769, 5.167, 6.269], [5.948, 4.946, 9.85], [8.148, 0.879, 7.902], [9.14, 9.156, 2.123], [2.506, 0.902, 1.507], [1.463, 7.663, 3.408], [4.113, 1.591, 4.896], [3.274, 7.698, 1.499], [5.674, 6.547, 0.863], [10.386, 6.258, 3.414], [4.491, 6.482, 7.968], [9.443, 8.959, 8.156], [0.301, 0.04, 9.191], [0.677, 6.799, 0.437], [2.812, 10.36, 5.294], [8.638, 0.328, 10.535], [4.817, 3.99, 6.631], [11.144, 9.444, 4.192], [0.74, 6.807, 6.032], [9.185, 1.257, 4.069], [3.694, 8.364, 10.035], [7.464, 6.23, 3.77], [6.117, 10.754, 9.111], [6.023, 1.248, 11.105], [10.531, 4.744, 0.468], [8.659, 9.986, 4.882], [1.586, 3.461, 10.402], [10.405, 0.389, 6.318], [8.009, 3.049, 9.859], [5.772, 4.155, 3.596], [3.478, 0.893, 10.252], [10.209, 4.747, 6.184], [3.312, 6.571, 5.218], [7.102, 7.624, 7.732], [1.537, 3.706, 5.089], [6.253, 3.905, 1.049], [6.443, 8.854, 0.4], [6.239, 11.075, 4.003], [4.998, 6.718, 3.19], [9.42, 7.311, 5.528], [5.332, 0.102, 6.674], [8.166, 5.321, 1.468], [0.861, 0.681, 4.171], [0.333, 2.838, 2.133], [10.806, 0.115, 1.333], [0.977, 8.146, 9.439], [4.449, 10.216, 1.124], [6.897, 2.261, 5.558], [3.233, 10.27, 8.085], [8.278, 6.138, 10.247], [0.288, 2.684, 7.336], [9.094, 3.893, 3.804], [11.04, 5.419, 8.989], [2.721, 4.931, 2.763], [5.739, 2.041, 8.443], [6.646, 8.523, 3.028], [1.58, 9.61, 0.442], [5.401, 8.861, 5.877], [3.439, 1.727, 7.62], [7.816, 0.002, 1.872], [4.184, 9.315, 3.387]], "Ta": [[8.872, 5.557, 4.782], [9.324, 10.571, 0.7], [7.689, 9.992, 3.287], [2.217, 7.974, 11.108], [7.409, 4.518, 10.891], [11.093, 9.533, 8.863], [11.165, 7.563, 4.601], [4.398, 0.281, 8.602], [4.644, 10.296, 4.999], [5.181, 2.184, 6.32], [7.253, 1.246, 9.543], [6.317, 5.412, 2.358]]}}, "structure_relaxed_by_dft": {"cubic_cell_side_angstrom": 11.215, "positions_angstrom": {"La": [[5.558, 6.228, 5.878], [1.03, 1.224, 11.046], [3.84, 4.206, 8.816], [2.575, 7.742, 7.395], [1.914, 9.945, 2.683], [9.113, 6.504, 7.89], [6.958, 2.13, 3.003], [9.04, 2.461, 6.413], [5.846, 7.337, 9.661], [1.544, 0.492, 6.785], [7.4, 9.8, 7.041], [2.63, 2.583, 3.293], [9.572, 7.082, 0.874]], "Nb": [[9.988, 3.702, 2.036], [3.014, 6.497, 3.308], [4.433, 0.717, 0.748], [0.812, 5.146, 10.445], [5.26, 8.365, 1.668], [0.813, 4.372, 6.545], [10.404, 0.013, 4.52]], "O": [[0.66, 9.455, 7.153], [9.969, 9.144, 10.767], [2.537, 5.957, 10.233], [8.781, 2.633, 1.261], [4.782, 1.724, 2.256], [2.114, 5.123, 7.629], [7.705, 5.075, 6.261], [5.926, 4.869, 9.817], [8.119, 0.841, 7.832], [9.095, 9.096, 2.139], [2.536, 0.86, 1.529], [1.387, 7.555, 3.345], [4.025, 1.411, 4.946], [3.219, 7.737, 1.523], [5.54, 6.51, 0.857], [10.286, 6.164, 3.39], [4.465, 6.455, 7.921], [9.392, 8.912, 8.125], [0.321, 0.064, 9.124], [0.655, 6.821, 0.42], [2.738, 10.13, 5.338], [8.645, 0.346, 10.488], [4.723, 3.953, 6.562], [11.098, 9.396, 4.148], [0.699, 6.768, 6.001], [9.128, 1.219, 3.992], [3.75, 8.326, 9.995], [7.336, 6.163, 3.79], [6.108, 10.695, 9.113], [6.01, 1.318, 11.035], [10.491, 4.749, 0.506], [8.662, 9.934, 4.893], [1.572, 3.433, 10.39], [10.37, 0.447, 6.277], [8.021, 3.023, 9.741], [5.604, 4.138, 3.59], [3.469, 0.922, 10.23], [10.139, 4.737, 6.146], [3.233, 6.506, 5.143], [7.064, 7.564, 7.659], [1.588, 3.794, 5.021], [6.182, 3.869, 1.051], [6.598, 8.717, 0.454], [6.242, 11.047, 4.056], [4.933, 6.74, 3.176], [9.316, 7.275, 5.475], [5.299, 0.069, 6.692], [8.073, 5.296, 1.484], [0.914, 0.686, 4.17], [0.331, 2.789, 2.13], [10.772, 0.079, 1.401], [1.041, 8.101, 9.324], [4.565, 10.135, 0.968], [6.841, 2.263, 5.526], [3.195, 10.206, 8.081], [8.231, 6.089, 10.197], [0.333, 2.726, 7.247], [8.998, 3.823, 3.796], [10.975, 5.398, 8.971], [2.718, 4.867, 2.617], [5.735, 2.026, 8.355], [6.597, 8.499, 3.07], [1.596, 9.626, 0.354], [5.307, 8.804, 5.836], [3.413, 1.721, 7.638], [7.772, 0.012, 1.857], [4.174, 9.433, 3.304]], "Ta": [[8.786, 5.503, 4.756], [9.282, 10.501, 0.723], [7.655, 9.974, 3.312], [2.232, 7.952, 11.011], [7.402, 4.445, 10.853], [11.049, 9.488, 8.824], [11.06, 7.523, 4.558], [4.379, 0.27, 8.594], [4.558, 10.285, 4.996], [5.148, 2.154, 6.326], [7.258, 1.218, 9.491], [6.203, 5.373, 2.345]]}}, "run_times": ["melt and quench on the learned potential PET-MAD-S 1.6 (with VASP's single points, to correct its pressure), 6 runs (99 to 100 atoms): 4,170 to 5,078 s each on 4 vCPUs (Intel Xeon).", "r²SCAN+rVV10 relaxation in VASP, 6 runs (99 to 100 atoms): 1,558 to 4,503 s each on 16 vCPUs (AMD EPYC).", "r²SCAN response to a field in VASP, 4 runs (99 to 100 atoms): 3,060 to 4,187 s each on 16 vCPUs (AMD EPYC, Intel Xeon).", "r²SCAN+rVV10 force constants in VASP, 4 runs (99 to 100 atoms): 716 to 1,283 s each on 16 vCPUs (AMD EPYC, Intel Xeon).", "r²SCAN+rVV10 elastic constants in VASP, 6 runs (99 to 100 atoms): 1,280 to 1,874 s each on 16 vCPUs (AMD EPYC, Intel Xeon).", "HSE06 levels in VASP, 4 runs (99 to 100 atoms): 424 to 505 s each on 16 vCPUs (AMD EPYC).", "r²SCAN optical spectrum in VASP, 4 runs (99 to 100 atoms): 866 to 1,500 s each on 16 vCPUs (AMD EPYC, Intel Xeon)."]}